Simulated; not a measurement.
{"formula": "EuAlF6", "space_group": "Fm-3m", "property": "refractive index and optical absorption", "method": {"name": "r²SCAN by independent particles, moved to HSE06's gap, without excitons, local fields, phonons or spin–orbit coupling", "program": "dft", "known_error": "We have no test on magnets, and in our tests on 54 other crystals with direct gaps over 1.2 eV, it missed the refractive index measured below the gap by 3% on average."}, "notes": ["Spin–orbit coupling, which is left out, splits a partly filled f shell, and may change the gap and this spectrum markedly.", "The onsets share the error of HSE06's gap. We have no test on trivalent europium, whose empty 4f level may set the gap, and in our tests on three chalcogenides of divalent europium, whose gaps start from 4f levels, HSE06 was 1 to 1.5 eV narrower than the measured gap.", "The remaining notes are on the crystal's structure and ground state.", "r²SCAN puts Eu's filled 4f levels too high, which narrows the gap of a compound of divalent Eu or closes it, and its volume can be 5% too small. It also binds trivalent Eu too weakly, by about 0.6 eV for each Eu atom beyond its usual error, in our test against measurement.", "Beside the open 4f shell of trivalent Ce, Eu or Yb, the gap in r²SCAN usually opens at the 4f levels, and was 4 to 8 times too narrow in our tests on five oxides.", "r²SCAN can choose the wrong magnetic order, or give one to a crystal that really has none."], "caution": "Some of these results are doubtful; see the notes after them.", "structure": {"cell": {"a": 8.069}, "sites": [["Eu", "4a", 0, 0, 0], ["Al", "4b", 0.5, 0.5, 0.5], ["F", "24e", 0.2762, 0, 0]], "relaxed_in": "r²SCAN", "starting_structure": "a guess, made by putting other elements into a known structure and scaling its cell"}, "values": {"refractive_index_at_long_wavelengths": 1.34, "electronic_permittivity": 1.8, "refractive_index_at_589_nm": 1.35, "abbe_number": 120, "onset_of_direct_absorption_at_1_per_μm_eV": 5.27, "onset_above_band_gap_eV": 0.08, "onset_of_direct_absorption_at_10_per_μm_eV": 11.84, "direct_absorption_at_589_nm_per_μm": 0, "efficiency_of_an_ideal_solar_cell_0.5_μm_thick_by_direct_absorption_percent": 0.0}, "ground_state": {"method": "r²SCAN", "program": "dft", "energy_above_hull_meV_per_atom": 62, "magnetic_order": "ferromagnetic", "kind_of_order_is_decided_in_this_method": false}, "notes_on_the_results": {"notes": ["Every transition is moved up by 4.32 eV, which makes the least direct gap 5.27 eV, as in HSE06. The band gap in HSE06 is 5.19 eV, and without phonons nothing is absorbed between the two.", "The transition across r²SCAN's least direct gap, at L, is forbidden or nearly so: its Kane energy 2|p|²/m is under 0.01 eV. No transition at that point up to 3.0 eV higher has a mean Kane energy of 1 eV.", "Up to 12 eV, the mean ε₂, smoothed by 0.1 eV, has peaks of 0.16 at 7.4 eV, 0.15 at 8.6 eV and 0.16 at 9.8 eV.", "The shift exceeds the gap that it corrects, so the strength of the absorption near the edge is uncertain. Where that absorption is strong, the index is uncertain too, even at long wavelengths. In a magnet one shift for all transitions is crude, and those within an ion's own shell, which colour many such crystals, are missing. Its magnetic order, with its orbitals, has less symmetry than the given structure, and so adds to any difference between polarisations. Domains, or warmth, would average that part out. r²SCAN misplaces the f levels of Eu, so the transitions from or to them are unreliable.", "The order of its spins splits polarisations that the given structure makes alike, so the spread of the onsets is unsure, and the birefringence may owe something to that order.", "The remaining notes are on the crystal's structure and ground state.", "Its Eu has a moment of about 6 μB, which marks it as trivalent, or nearly so. The real trivalent ion has no moment in its ground state, since its orbital moment, which is left out here, cancels its spin. r²SCAN also puts its one empty majority-spin 4f level at or just above the Fermi level, which closes any real gap or makes it far too narrow.", "The magnetic order is undecided, since the lowest states are too close to rank with confidence.", "A distortion to a lower symmetry strains the crystal by up to 1.3% and shifts atoms by up to 0.01 Å, which is averaged out in the structure that is given."]}, "run_times": {"this_property": ["HSE06 single point (8 atoms, 4×4×4 k-mesh, spin-polarised): 11 s on 16 vCPUs (Intel Xeon).", "r²SCAN single point with independent-particle optics (8 atoms, 7×7×7 k-mesh, 74 bands, k·p interpolation between the k-points, spin-polarised): 47 s on 4 vCPUs (Intel Xeon).", "r²SCAN single point with independent-particle optics (8 atoms, 7×7×7 k-mesh, 1 k-point for the optics, 24 empty bands, spin-polarised): 30 s on 4 vCPUs (Intel Xeon).", "Together these used 8.1 vCPU-minutes."]}}